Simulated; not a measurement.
{"formula": "Ca8MgAu2", "space_group": "C2/m", "property": "plasma frequency and Fermi velocity", "method": {"name": "r²SCAN", "program": "The DFT code and BoltzTraP2 26.3.1", "known_error": "In our tests on 28 metals, its plasma frequencies missed the measured ones by 13% in the median and were mostly too high, most of all in the magnets Fe and FeSn, at 1.7 and 2.6 times the measured."}, "notes": ["BoltzTraP2 interpolated the bands from 3405 irreducible k-points. The sums over the Fermi surface are at 300 K, without spin–orbit coupling. The plasma frequency is Drude's, unscreened. All electrons are taken to have one mean free path λ, which isn't calculated. Correlations that make electrons heavier are left out."], "values": {"plasma_frequency_eV": 2.58, "rms_fermi_velocity_1e5_m_per_s": 3.56, "resistivity_times_mean_free_path_1e-16_ohm_m2": 28.7, "lowest_plasma_frequency_eV": 2.32, "highest_plasma_frequency_eV": 2.73, "resistivity_times_mean_free_path_along_best_axis_1e-16_ohm_m2": 26.6, "resistivity_times_mean_free_path_along_worst_axis_1e-16_ohm_m2": 32.2}, "structure": {"cell": {"a": 9.431, "b": 13.773, "c": 5.881, "beta": 103.98}, "sites": [["Ca", "4g", 0, 0.2482, 0], ["Ca", "4i", 0.382, 0, 0.2006], ["Ca", "8j", 0.1951, 0.1317, 0.584], ["Mg", "2a", 0, 0, 0], ["Au", "4h", 0, 0.3161, 0.5]], "relaxed_in": "r²SCAN", "starting_structure": "a calculated one from the Alexandria database"}, "ground_state": {"method": "r²SCAN", "program": "dft", "energy_above_hull_meV_per_atom": 42, "magnetic_order": "none"}, "notes_on_the_results": {"notes": ["The plasma frequency is 2.73 eV along b, 2.68 at 4° from a and 2.32 at 4° from the normal to the ab plane, with a root mean square of 2.58. On their own k-mesh, these sums have 0.68 states per eV and atom at the Fermi level.", "The resistivity times λ is 26.6 × 10⁻¹⁶ Ω m² along b, 28.0 at 4° from a and 32.2 at 4° from the normal to the ab plane, with a harmonic mean of 28.7."]}, "run_times": {"this_property": ["r²SCAN single point with band energies, 11 runs (11 atoms, 150 k-points): from 14 s (bands at 63 k-points) to 53 s (bands at 1,256 k-points) on 16 vCPUs (AMD EPYC), summing to 6.2 min.", "BoltzTraP2, band interpolation and Boltzmann transport, 4 runs (11 atoms, 9 bands): from 3 s (63 irreducible k-points) to 9 s (1,256 irreducible k-points) on 4 vCPUs (AMD EPYC), summing to 18 s.", "BoltzTraP2, band interpolation and Boltzmann transport (11 atoms, 9 bands, 3,405 irreducible k-points): 27 s on 32 vCPUs (AMD EPYC).", "Together these used 1.9 vCPU-hours."]}}